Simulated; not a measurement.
{"formula": "Nb2F5", "space_group": "Im-3m", "property": "shifts of the vibrations at Γ with pressure", "method": {"name": "harmonic modes at Γ, from force constants by displacements in r²SCAN, in cells with 1% less and more volume, with the shape and atoms relaxed, in the same magnetic order", "program": "The DFT code, with our own scripts for the modes and their slopes", "known_error": "We haven't tested a magnet's slopes against measurement, but in 14 insulators without moments, half of 62 measured slopes, all under 10 cm⁻¹ per GPa, were met within 0.4."}, "notes": ["A Grüneisen parameter is −d ln ν/d ln V, and a slope is that times the frequency over the bulk modulus, both at zero pressure and 0 K.", "In our tests, two codes' Grüneisen parameters differed by up to 0.15 for lines above 170 cm⁻¹, and mostly by up to 0.4 for those from 90 to 150, and none under 90 was compared. For a line near 90 cm⁻¹ that pressure softens fast, they were −5.9 and −4.4.", "Polar modes are taken at their transverse frequencies.", "The remaining notes are on the crystal's structure and ground state.", "r²SCAN can choose the wrong magnetic order, or give one to a crystal that really has none."], "caution": "The crystal's structure or ground state is in some doubt; see the notes after the results.", "values": {"highest_mode_slope_cm-1_per_GPa": 2.6, "highest_mode_gruneisen_parameter": 0.33, "least_gruneisen_parameter_of_modes_from_50_cm-1": -0.9, "modes": [{"frequency_cm-1": 90, "symmetry": "T1g", "allowed_in": "neither Raman nor infrared", "gruneisen_parameter": 1.1, "slope_cm-1_per_GPa": 1.3, "kinetic_energy_and_motion": "Nb 53%, F 47%"}, {"frequency_cm-1": 151, "symmetry": "A2u", "allowed_in": "neither Raman nor infrared", "gruneisen_parameter": -0.9, "slope_cm-1_per_GPa": -1.8, "kinetic_energy_and_motion": "F 100%"}, {"frequency_cm-1": 155, "symmetry": "T2u", "allowed_in": "neither Raman nor infrared", "gruneisen_parameter": 0.1, "slope_cm-1_per_GPa": 0.2, "kinetic_energy_and_motion": "F 80%, Nb 20%"}, {"frequency_cm-1": 166, "symmetry": "T1g", "allowed_in": "neither Raman nor infrared", "gruneisen_parameter": -0.2, "slope_cm-1_per_GPa": -0.3, "kinetic_energy_and_motion": "F 76%, Nb 24%"}, {"frequency_cm-1": 177, "symmetry": "T1u", "allowed_in": "infrared", "gruneisen_parameter": -0.07, "slope_cm-1_per_GPa": -0.2, "kinetic_energy_and_motion": "F 99%"}, {"frequency_cm-1": 186, "symmetry": "Eu", "allowed_in": "neither Raman nor infrared", "gruneisen_parameter": 1.27, "slope_cm-1_per_GPa": 3.2, "kinetic_energy_and_motion": "F 100%"}, {"frequency_cm-1": 193, "symmetry": "T1u", "allowed_in": "infrared", "gruneisen_parameter": 0.41, "slope_cm-1_per_GPa": 1.1, "kinetic_energy_and_motion": "F 86%"}, {"frequency_cm-1": 206, "symmetry": "T2g", "allowed_in": "Raman", "gruneisen_parameter": 0.94, "slope_cm-1_per_GPa": 2.6, "kinetic_energy_and_motion": "F 100%"}, {"frequency_cm-1": 215, "symmetry": "T2u", "allowed_in": "neither Raman nor infrared", "gruneisen_parameter": -0.21, "slope_cm-1_per_GPa": -0.6, "kinetic_energy_and_motion": "Nb 55%, F 45%"}, {"frequency_cm-1": 222, "symmetry": "T2g", "allowed_in": "Raman", "gruneisen_parameter": 0.68, "slope_cm-1_per_GPa": 2.0, "kinetic_energy_and_motion": "Nb 71%, F 29%"}, {"frequency_cm-1": 269, "symmetry": "Eg", "allowed_in": "Raman", "gruneisen_parameter": 1.35, "slope_cm-1_per_GPa": 4.8, "kinetic_energy_and_motion": "Nb 94%"}, {"frequency_cm-1": 294, "symmetry": "T1u", "allowed_in": "infrared", "gruneisen_parameter": 0.53, "slope_cm-1_per_GPa": 2.1, "kinetic_energy_and_motion": "Nb 88%"}, {"frequency_cm-1": 345, "symmetry": "A1g", "allowed_in": "Raman", "gruneisen_parameter": 1.05, "slope_cm-1_per_GPa": 4.8, "kinetic_energy_and_motion": "Nb 83%, F 17%"}, {"frequency_cm-1": 347, "symmetry": "A2g", "allowed_in": "neither Raman nor infrared", "gruneisen_parameter": 0.43, "slope_cm-1_per_GPa": 2.0, "kinetic_energy_and_motion": "F 100%; stretches Nb–F"}, {"frequency_cm-1": 359, "symmetry": "T1u", "allowed_in": "infrared", "gruneisen_parameter": 0.68, "slope_cm-1_per_GPa": 3.3, "kinetic_energy_and_motion": "F 95%; stretches Nb–F"}, {"frequency_cm-1": 360, "symmetry": "T1g", "allowed_in": "neither Raman nor infrared", "gruneisen_parameter": 0.65, "slope_cm-1_per_GPa": 3.1, "kinetic_energy_and_motion": "F 77%, Nb 23%; stretches Nb–F"}, {"frequency_cm-1": 366, "symmetry": "T2u", "allowed_in": "neither Raman nor infrared", "gruneisen_parameter": 0.69, "slope_cm-1_per_GPa": 3.4, "kinetic_energy_and_motion": "F 87%; stretches Nb–F"}, {"frequency_cm-1": 381, "symmetry": "Eg", "allowed_in": "Raman", "gruneisen_parameter": 0.69, "slope_cm-1_per_GPa": 3.5, "kinetic_energy_and_motion": "F 95%; stretches Nb–F"}, {"frequency_cm-1": 421, "symmetry": "T1u", "allowed_in": "infrared", "gruneisen_parameter": 4.02, "slope_cm-1_per_GPa": 22.6, "kinetic_energy_and_motion": "F 90%; stretches Nb–F"}, {"frequency_cm-1": 505, "symmetry": "Eg", "allowed_in": "Raman", "gruneisen_parameter": 0.2, "slope_cm-1_per_GPa": 1.4, "kinetic_energy_and_motion": "F 99%; stretches Nb–F"}, {"frequency_cm-1": 507, "symmetry": "T1u", "allowed_in": "infrared", "gruneisen_parameter": 0.26, "slope_cm-1_per_GPa": 1.8, "kinetic_energy_and_motion": "F 84%, Nb 16%; stretches Nb–F"}, {"frequency_cm-1": 531, "symmetry": "T2u", "allowed_in": "neither Raman nor infrared", "gruneisen_parameter": 0.33, "slope_cm-1_per_GPa": 2.3, "kinetic_energy_and_motion": "F 88%; stretches Nb–F"}, {"frequency_cm-1": 541, "symmetry": "T2g", "allowed_in": "Raman", "gruneisen_parameter": 0.27, "slope_cm-1_per_GPa": 2.0, "kinetic_energy_and_motion": "F 71%, Nb 29%; stretches Nb–F"}, {"frequency_cm-1": 589, "symmetry": "A1g", "allowed_in": "Raman", "gruneisen_parameter": 0.33, "slope_cm-1_per_GPa": 2.6, "kinetic_energy_and_motion": "F 83%, Nb 17%; stretches Nb–F"}], "bulk_modulus_GPa": 75}, "structure": {"cell": {"a": 8.202}, "sites": [["Nb", "12e", 0.2404, 0, 0], ["F", "6b", 0, 0.5, 0.5], ["F", "24h", 0, 0.2514, 0.2514]], "relaxed_in": "r²SCAN", "starting_structure": "a measured one from the Crystallography Open Database"}, "ground_state": {"method": "r²SCAN", "program": "dft", "energy_above_hull_meV_per_atom": 0, "magnetic_order": "ferromagnetic", "kind_of_order_is_decided_in_this_method": false}, "notes_on_the_results": {"notes": ["A separate calculation of its harmonic spectrum, by frozen waves, found no imaginary mode at its own wavevectors.", "The remaining notes are on the crystal's structure and ground state.", "In r²SCAN, a gap as narrow as this crystal's is often half the real one, or less."]}, "run_times": {"this_property": ["r²SCAN relaxation in a fixed cell, 3 runs (21 atoms, 6×6×6 k-mesh, spin-polarised): from 8 s (1 step) to 20 s (4 steps) on 16 vCPUs (AMD EPYC), summing to 45 s.", "r²SCAN finite-difference Γ-point phonons with their ground state, 3 runs (21 atoms, 5×5×5 k-mesh, spin-polarised): 2.3 to 2.5 min each on 16 vCPUs (AMD EPYC), summing to 7.1 min.", "Together these used 2.1 vCPU-hours."]}}